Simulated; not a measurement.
{"formula": "AgBiO(AsO4)", "space_group": "C2/c", "property": "band gap", "method": {"name": "HSE06, without phonons or spin–orbit coupling, but for the values that name the coupling", "program": "dft", "known_error": "In our tests HSE06 closed several narrow gaps, of up to 0.3 eV, and an optical one of 0.75 eV. A zero can also be false where the real crystal has a lower symmetry."}, "notes": ["The calculation keeps the crystal's symmetry, so it could miss a gap that needs orbitals or charges to order, or atoms to pair.", "The remaining notes are on the crystal's structure and ground state.", "r²SCAN puts Cu's and Ag's filled d levels too high, so such a compound's gap is typically 0.8 to 1.5 eV too narrow, and can close."], "structure": {"cell": {"a": 7.357, "b": 9.174, "c": 7.852, "beta": 115.47}, "sites": [["Ag", "4e", 0, 0.3295, 0.25], ["Bi", "4a", 0, 0, 0], ["As", "4e", 0, 0.6732, 0.25], ["O", "4e", 0, 0.0873, 0.25], ["O", "8f", 0.1078, 0.2223, 0.64], ["O", "8f", 0.1701, 0.4411, 0.9099]], "relaxed_in": "r²SCAN", "starting_structure": "a calculated one from the Alexandria database"}, "values": {"band_gap_eV": 0.0, "band_gap_with_spin_orbit_eV": 0.0}, "ground_state": {"method": "r²SCAN", "program": "dft", "energy_above_hull_meV_per_atom": 90, "band_gap_eV": 0.0, "band_gap_with_spin_orbit_eV": 0.0, "magnetic_order": "none"}, "notes_on_the_results": {"notes": ["The valence and conduction bands overlap, by at least 0.33 eV.", "When HSE06 is made self-consistent with spin–orbit coupling, any gap is still under 0.05 eV."]}, "run_times": {"this_property": ["HSE06 single point with band energies (16 atoms, 63 k-points, bands at 11 k-points): 32 s on 16 vCPUs (AMD EPYC).", "HSE06 single point (16 atoms, 63 k-points): 25 s on 16 vCPUs (AMD EPYC).", "HSE06+SOC single point with band energies (16 atoms, 63 k-points, bands at 3 k-points): 3.0 min on 32 vCPUs (AMD EPYC).", "Together these used 1.9 vCPU-hours."]}}